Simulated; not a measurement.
{"formula": "ZnIn2S4", "space_group": "P-3m1", "property": "orbital make-up of the electronic states", "method": {"name": "r²SCAN+rVV10, with Löwdin's projections of the states", "program": "our DFT code", "known_error": "In our tests on 61 crystals, our DFT code and VASP agreed within 0.05 eV on a centre and 1 point on a share nine times in ten, but another choice of orbitals often changes a share by 10 to 60% of itself, and typically moves a centre by 0.1 eV, or by 0.3 for an early metal's d and 0.7 for a metal's p."}, "notes": ["Our DFT code projects the states on free atoms' orbitals, made orthogonal by Löwdin's method, and our own script averages over energy, so counts and shares are approximate.", "A shell's centre is the mean energy of the middle 80% of its filled states, over all its element's atoms, and its marks are the means around their 10% and 90% points. Its count includes its share of the bonds, so a formally empty shell has one too.", "In our tests against measurement (in arXiv:1505.05245 and arXiv:2007.11150), r²SCAN put the d states of Zn and Cd 1.6 to 3.2 eV too high.", "Energies are from the valence-band top, and states are counted down to −17 eV. A shell may have gaps between its marks, so its centre is a mean and needn't be a level. Weight in a distant band can pull a mark far out, and the centre too.", "The shares of the highest filled and the lowest empty state are means over any states that are degenerate with them. Those within 0.3 eV can differ, since a flatter band nearby can outweigh that state.", "The rest of the states lies in shells that aren't named, such as most elements' outer s, or in no orbital, as between the atoms. Most metals' empty p shells aren't projected on, so their neighbours' counts and shares take in part of that weight.", "These states are calculated without spin–orbit coupling, which would split In 5p."], "caution": "The crystal's structure or ground state is in some doubt; see the notes after the results.", "values": {"filled_shells": {"Zn 3d": {"electrons_per_atom": 10.0, "centre_eV": -6.02, "lower_mark_eV": -6.4, "upper_mark_eV": -5.1}, "In 5s": {"electrons_per_atom": 0.9, "centre_eV": -6.86, "lower_mark_eV": -13.5, "upper_mark_eV": -4.0}, "In 5p": {"electrons_per_atom": 1.5, "centre_eV": null, "lower_mark_eV": null, "upper_mark_eV": -2.3}, "S 3p": {"electrons_per_atom": 4.8, "centre_eV": -2.86, "lower_mark_eV": -5.8, "upper_mark_eV": -0.9}}, "shares_within_0.3_eV_of_the_valence_band_top_percent": {"S 3p": 90, "Zn 3d": 6, "In 5p": 1, "In 5s": 1, "the rest": 2}, "shares_within_0.3_eV_of_the_conduction_band_bottom_percent": {"In 5s": 40, "S 3p": 33, "In 5p": 8, "the rest": 19}, "shares_of_the_highest_filled_state_percent": {"S 3p": 91, "Zn 3d": 5, "In 5p": 1, "In 5s": 1, "the rest": 2}, "shares_of_the_lowest_empty_state_percent": {"In 5s": 45, "S 3p": 27, "In 5p": 7, "the rest": 22}}, "structure": {"cell": {"a": 3.883, "c": 24.777}, "sites": [["Zn", "2d", "1/3", "2/3", 0.0421], ["In", "2c", 0, 0, 0.2316], ["In", "2d", "1/3", "2/3", 0.6068], ["S", "2d", "1/3", "2/3", 0.1836], ["S", "2d", "1/3", "2/3", 0.4388], ["S", "2d", "1/3", "2/3", 0.703], ["S", "2d", "1/3", "2/3", 0.9384]], "relaxed_in": "r²SCAN+rVV10", "starting_structure": "a calculated one from the Materials Project"}, "ground_state": {"method": "r²SCAN+rVV10", "program": "our DFT code", "energy_above_hull_meV_per_atom": 83, "magnetic_order": "none"}, "notes_on_the_results": {"notes": ["Part of In 5p lies far down, among the s bands, which pull its lower mark down to −13.6 eV, and can pull its centre too, which comes out at −6.50 eV, so neither is given as a value.", "The remaining notes are on the crystal's structure and ground state.", "The crystal's relaxation moved far from the starting structure.", "The crystal lies 83 meV per atom above another structure of this formula, one from the Materials Project in space group Fd-3m.", "At its size, the gap in r²SCAN+rVV10 is typically 20 to 40% too narrow, by our tests, and can be under half the real one."]}, "run_times": {"this_property": ["Our DFT code, r²SCAN+rVV10 single point with density of states (14 atoms, 243 k-points, 867-point k-mesh for the density of states): 25 s on 16 vCPUs (AMD EPYC)."]}}